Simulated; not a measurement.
{"formula": "V2MoGe6", "space_group": "C222", "property": "Bader charges", "method": {"name": "r²SCAN, with Bader's analysis of the density", "program": "our DFT code", "known_error": "In our tests on over 100 crystals, our DFT code's and VASP's mean charges of an element differed by 0.01 e in the median, and by about 0.3 e at most, in perchlorates, where our DFT code's match a calculation with all the electrons."}, "notes": ["A Bader charge is not an oxidation state: in a salt it's usually smaller, and in an alloy it also counts how the atoms share the space.", "Our own script averages the atoms' charges, and gives any maximum of the density on a bond between two like atoms of a non-metal or metalloid to those atoms.", "Electrons between the atoms, as in an electride, count as an atom's unless the density has a maximum there.", "The remaining notes are on the crystal's structure and ground state.", "r²SCAN can give a metal moments that are too large, or that the real one lacks, and can choose the wrong order."], "caution": "The crystal's structure or ground state is in some doubt; see the notes after the results.", "structure": {"cell": {"a": 4.815, "b": 8.317, "c": 6.621}, "sites": [["V", "4k", 0.25, 0.25, 0.6675], ["Mo", "2a", 0, 0, 0], ["Ge", "4g", 0, 0.3325, 0], ["Ge", "8l", 0.2447, 0.4164, 0.3359]], "relaxed_in": "r²SCAN", "starting_structure": "a calculated one from the Alexandria database"}, "values": {"mean_charges_e": {"V": 0.96, "Mo": 0.38, "Ge": -0.38}, "mean_basin_volumes_Å3": {"V": 10.7, "Mo": 15.3, "Ge": 16.0}}, "ground_state": {"method": "r²SCAN", "program": "our DFT code", "energy_above_hull_meV_per_atom": 88, "magnetic_order": "antiferromagnetic", "kind_of_order_is_decided_in_this_method": false}, "notes_on_the_results": {"notes": ["The remaining notes are on the crystal's structure and ground state.", "The magnetic order is undecided, since the lowest states are too close to rank with confidence."]}, "run_times": {"this_property": ["Our DFT code, r²SCAN single point with Bader charges (18 atoms, 336 k-points, spin-polarised): 97 s on 16 vCPUs (AMD EPYC)."]}}